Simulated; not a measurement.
{"formula": "In2SnS4", "space_group": "Cmcm", "property": "orbital make-up of the electronic states", "method": {"name": "r²SCAN, with Löwdin's projections of the states", "program": "our DFT code", "known_error": "In our tests on 61 crystals, our DFT code and VASP agreed within 0.05 eV on a centre and 1 point on a share nine times in ten, but another choice of orbitals often changes a share by 10 to 60% of itself, and typically moves a centre by 0.1 eV, or by 0.3 for an early metal's d and 0.7 for a metal's p."}, "notes": ["Our DFT code projects the states on free atoms' orbitals, made orthogonal by Löwdin's method, and our own script averages over energy, so counts and shares are approximate.", "A shell's centre is the mean energy of the middle 80% of its filled states, over all its element's atoms, and its marks are the means around their 10% and 90% points. Its count includes its share of the bonds, so a formally empty shell has one too.", "Energies are from the valence-band top, and states are counted down to −17 eV. A shell may have gaps between its marks, so its centre is a mean and needn't be a level. Weight in a distant band can pull a mark far out, and the centre too.", "The shares of the highest filled and the lowest empty state are means over any states that are degenerate with them. Those within 0.3 eV can differ, since a flatter band nearby can outweigh that state.", "The rest of the states lies in shells that aren't named, such as most elements' outer s, or in no orbital, as between the atoms.", "These states are calculated without spin–orbit coupling, which would split In 5p and Sn 5p."], "caution": "The crystal's structure or ground state is in some doubt; see the notes after the results.", "values": {"filled_shells": {"In 5s": {"electrons_per_atom": 0.9, "centre_eV": -6.5, "lower_mark_eV": -13.1, "upper_mark_eV": -3.5}, "In 5p": {"electrons_per_atom": 1.5, "centre_eV": null, "lower_mark_eV": null, "upper_mark_eV": -2.2}, "Sn 5s": {"electrons_per_atom": 1.9, "centre_eV": -5.31, "lower_mark_eV": -8.1, "upper_mark_eV": -0.5}, "Sn 5p": {"electrons_per_atom": 1.5, "centre_eV": null, "lower_mark_eV": null, "upper_mark_eV": -1.6}, "S 3p": {"electrons_per_atom": 4.7, "centre_eV": -2.91, "lower_mark_eV": -5.9, "upper_mark_eV": -1.1}}, "shares_within_0.3_eV_of_the_valence_band_top_percent": {"S 3p": 66, "Sn 5s": 24, "In 5p": 2, "Sn 5p": 2, "In 5s": 1, "the rest": 4}, "shares_within_0.3_eV_of_the_conduction_band_bottom_percent": {"In 5s": 44, "S 3p": 26, "In 5p": 17, "Sn 5s": 5, "Sn 5p": 2, "the rest": 7}, "shares_of_the_highest_filled_state_percent": {"S 3p": 69, "Sn 5s": 24, "Sn 5p": 2, "In 5p": 2, "the rest": 3}, "shares_of_the_lowest_empty_state_percent": {"In 5s": 46, "S 3p": 22, "In 5p": 18, "Sn 5s": 5, "Sn 5p": 2, "the rest": 7}}, "structure": {"cell": {"a": 3.887, "b": 12.636, "c": 12.692}, "sites": [["In", "8f", 0, 0.3586, 0.0647], ["Sn", "4c", 0, 0.0958, 0.25], ["S", "4a", 0, 0, 0], ["S", "4c", 0, 0.447, 0.25], ["S", "8f", 0, 0.2706, 0.6166]], "relaxed_in": "r²SCAN", "starting_structure": "a calculated one from the Alexandria database"}, "ground_state": {"method": "r²SCAN", "program": "our DFT code", "energy_above_hull_meV_per_atom": 50, "magnetic_order": "none"}, "notes_on_the_results": {"notes": ["Part of In 5p lies far down, among the s bands, which pull its lower mark down to −13.4 eV, and can pull its centre too, which comes out at −6.77 eV, so neither is given as a value.", "Part of Sn 5p lies far down, among the s bands, which pull its lower mark down to −12.8 eV, and can pull its centre too, which comes out at −4.35 eV, so neither is given as a value.", "The remaining notes are on the crystal's structure and ground state.", "Another structure of this formula, one built by analogy with a form of PbIn₂S₄, in space group Pnma, lies 28 meV per atom below the crystal.", "In r²SCAN, a gap as narrow as this crystal's is often half the real one, or less."]}, "run_times": {"this_property": ["Our DFT code, r²SCAN single point with density of states (14 atoms, 192 k-points, 1,125-point k-mesh for the density of states): 33 s on 16 vCPUs (AMD EPYC)."]}}